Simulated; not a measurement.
{"formula": "SrSe", "space_group": "Fm-3m", "property": "point defect", "of": {"defect": "Y on Sr's site"}, "method": {"name": "r²SCAN+rVV10 supercell at one k-point, searched from several starting structures in PBEsol, corrected for its size, and set against HSE06's band edges", "program": "VASP 6.6.1, with our DFT code for the band edges and the permittivity, and pydefect 0.10.1 for the correction"}, "notes": ["Charges from +1 to −3 were calculated, in a supercell of 54 atoms whose images lie 13.2 Å apart. There, at one mean-value k-point, away from Γ, VASP relaxed 18 defect structures with PBEsol, and then, with r²SCAN+rVV10, the best at each charge that the defect held. A relaxation stops, often at its first step in the second functional, once it is predicted to gain under 4 meV more in the first or 8 meV in the second, and that gain is counted. One that runs out of steps may have up to 50 meV left. The size correction (after Kumagai and Oba) uses a static permittivity of 10.2.", "Only the nearest neighbours are listed, so longer bonds may be left out. Where Y has a partly filled d shell, its levels are less sure, since r²SCAN misplaces such a shell. HSE06 often makes so wide a gap too narrow, by a few tenths of an eV or, in the widest, by over 2 eV, so levels may lie further from one edge or both than is given, and one just inside the true gap may be missed. The edges' error also passes into the formation energies of charged states, and of those with a shallow or localised carrier.", "The remaining notes are on the crystal's structure and ground state.", "The gap in r²SCAN+rVV10 is typically 20 to 30% too narrow, by our tests."], "caution": "Some of these results are doubtful; see the notes after them.", "values": {"host_band_gap_eV": 3.06, "stable_charges": [1, 0], "further_charges_may_be_stable": true, "transition_levels": [{"charges": "+1/0", "above_valence_band_eV": 3.0, "below_conduction_band_eV": 0.06}], "formation_energy_with_fermi_level_at_valence_band_top_eV": {"+1": -2.46, "0": 0.54}, "formation_energy_with_fermi_level_in_mid_gap_eV": -0.93, "growth_for_these_energies": {"favours_the_defect": "most", "chemical_potentials_from_elements_at_0_K_eV": {"Y": 0.0, "Sr": -0.69}, "in_equilibrium_with": ["solid YSe from the Materials Project"]}, "unpaired_electrons": {"+1": 0, "0": 1}}, "structure": {"cell": {"a": 6.243}, "sites": [["Sr", "4a", 0, 0, 0], ["Se", "4b", 0.5, 0.5, 0.5]], "relaxed_in": "r²SCAN+rVV10", "starting_structure": "a measured one from the Crystallography Open Database"}, "ground_state": {"method": "r²SCAN+rVV10", "program": "our DFT code", "energy_above_hull_meV_per_atom": 0, "magnetic_order": "none"}, "notes_on_the_results": {"notes": ["Aligned by the mean electrostatic potential, HSE06's valence-band top lies 0.32 eV below r²SCAN+rVV10's, and its conduction-band bottom 0.18 eV above r²SCAN+rVV10's, whose gap is 2.57 eV with the supercell's settings. Unless it is said below, a deep level stays put while those edges move, so its depth changes by that edge's shift.", "At the level (+1/0) the electron is localised on a single Y (one with 6 Se neighbours), though it is at the point of spreading. Its energy is taken from the orbital that it fills, in the distorted cell with that orbital empty, since r²SCAN would spread it out, and moves with the conduction-band bottom from r²SCAN to HSE06. It isn't known whether the defect can turn negative, since no starting structure put a second electron into the first one's distortion.", "At a charge of +1, it has 6 Se at 2.93 Å, where Sr had 6 Se at 3.12 Å. At a charge of 0 the defect has the localised electron. 63% of its orbital is on one Y. The Y's 6 bonds to Se, of 2.93 Å, lengthen by between 0.05 and 0.18 Å.", "At a charge of −1 the extra electrons spread widely from each of the search's usual starting structures that settled in PBEsol, whose conduction band lies too low. So three distorted starting structures were relaxed again at a k-point where that band lies 0.27 eV higher. None gave a settled structure with those electrons localised in the gap. A DX centre isn't ruled out.", "These further numbers aren't settled. The distortion that traps the electron costs 0.61 eV, so that its light would peak at 2.39 eV.", "With the Fermi level less than 2.46 eV above the valence-band top its energy is below zero, so it would form until it had pushed the Fermi level back."], "on_the_method": {"known_error": "Twenty donors' levels were 0.15 eV from measured ones on average, but the seven deeper than 0.1 eV were 0.4 off and the worst 1.4; formation energies were 0.5 eV off for Schottky and Frenkel pairs, nearly all in halides, and a like calculation of neutral oxygen vacancies was 0.8 eV off."}}, "run_times": {"this_property": ["Our DFT code, r²SCAN single point, 2 runs (2 atoms): 4 s (5×5×5 k-mesh) and 5 s (9×9×9 k-mesh) on 4 vCPUs (AMD EPYC).", "Our DFT code, r²SCAN single point with band energies, 2 runs (2 atoms, 5×5×5 k-mesh): 3 s (bands at 6 k-points) and 5 s (bands at 46 k-points) on 4 vCPUs (AMD EPYC).", "Our DFT code, HSE06 single point with band energies (2 atoms, 5×5×5 k-mesh, bands at 1 k-point): 9 s on 16 vCPUs (Intel Xeon).", "Our DFT code, r²SCAN single point with band energies (2 atoms, 7×7×7 k-mesh, bands at 4 k-points): 6 s on 4 vCPUs (Intel Xeon).", "Our DFT code, r²SCAN DFPT Γ-point phonons, permittivity and Born charges with their ground state (2 atoms, 5×5×5 k-mesh, further k-points of its own for the field's response): 25 s on 4 vCPUs (Intel Xeon).", "pydefect, finite-size charge corrections, 24 runs: 2 to 3 s each on 4 vCPUs, summing to 56 s.", "Its runs, timed or not, include those on the perfect crystal, and any on an element, but not those behind its hull of competing phases."]}}